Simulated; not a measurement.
{"formula": "LiBaBi", "space_group": "P6_3/mmc", "property": "refractive index and optical absorption", "method": {"name": "r²SCAN with spin–orbit coupling, by independent particles, with the shift that would give HSE06's gap without the coupling, and without excitons, local fields or phonons", "program": "dft", "known_error": "In our tests it missed 15 measured gaps of compounds of Tl, Pb or Bi by 0.4 eV on average, mostly too low, and eight refractive indices were 4% too high."}, "notes": ["Each transition is smeared by 0.1 eV, which limits how well an onset is placed.", "The remaining notes are on the crystal's structure and ground state.", "The ground state's two gaps alone don't show whether spin–orbit coupling has inverted the bands.", "Without spin–orbit coupling, the gap in r²SCAN+rVV10 of a compound of Pb, Bi or Po can be far wider than the real one, as it is in PbTe and Bi₂Te₃.", "With spin–orbit coupling a gap in r²SCAN+rVV10 is usually too narrow, unless the bands are inverted, so it needn't be nearer the real one than the gap without."], "structure": {"cell": {"a": 4.991, "c": 9.181}, "sites": [["Li", "2c", "1/3", "2/3", 0.25], ["Ba", "2a", 0, 0, 0], ["Bi", "2d", "1/3", "2/3", 0.75]], "relaxed_in": "r²SCAN+rVV10", "starting_structure": "a calculated one from the Open Quantum Materials Database"}, "values": {"refractive_index_at_long_wavelengths": 3.27, "electronic_permittivity": 10.7, "refractive_index_at_589_nm": 4.06, "refractive_index_at_589_nm_by_polarisation": {"across c": 3.88, "along c": 4.39}, "birefringence_at_long_wavelengths": 0.29, "birefringence_at_589_nm": 0.51, "abbe_number": null, "onset_of_direct_absorption_at_1_per_μm_eV": 0.72, "onset_above_band_gap_eV": 0.17, "onset_of_direct_absorption_at_10_per_μm_eV": 1.55, "direct_absorption_at_589_nm_per_μm": 36, "efficiency_of_an_ideal_solar_cell_0.5_μm_thick_by_direct_absorption_percent": 14.7}, "ground_state": {"method": "r²SCAN+rVV10", "program": "dft", "energy_above_hull_meV_per_atom": 0, "magnetic_order": "none"}, "notes_on_the_results": {"notes": ["Every transition is moved up by 0.09 eV, which without the coupling would make the least direct gap 1.15 eV, as in HSE06. The coupling narrows r²SCAN's least direct gap by 0.53 eV, to 0.53 eV, which the shift makes 0.62 eV. It narrows r²SCAN's band gap by 0.53 eV, and the same change turns the 1.08 eV in HSE06 into 0.55 eV.", "Some polarisation reaches 1 per μm at 0.62 eV, and at 1.33 eV all of them do, a spread of 0.71 eV. By axis, it is first reached at 1.33 eV across c and 0.62 eV along c.", "Up to 8 eV, the mean ε₂, smoothed by 0.1 eV, has peaks of 14 at 2.2 eV and 9.9 at 4.2 eV.", "Light of 589 nm lies above the direct gap, so the index there is the real part of a complex one, which we haven't tested and which can change fast with the wavelength. The mean index doesn't rise from 656 nm to 486, where it is 3.94 and 2.75, so it has no Abbe number.", "Sunlight (AM1.5G) offers 64.9 mA/cm² above the band gap of 0.55 eV, of which a film 500 nm thick on a mirror, with no reflection at its front, absorbs 56.6 by direct transitions. With only the radiative loss of a perfect absorber with that gap, a film's efficiency would be 14.7%.", "Without the coupling, by the same functional and shift, absorption would reach 1 per μm at 1.20 eV, which is 0.12 eV above its band gap of 1.08 eV; the spread between polarisations would be 0.60 eV; at 589 nm the absorption would be 21 per μm and the index 4.17; a film's efficiency would be 28.6%."]}, "run_times": {"this_property": ["r²SCAN single point, 2 runs (6 atoms): 7 s (75 k-points) and 12 s (256 k-points) on 4 vCPUs (Intel Xeon).", "r²SCAN single point with band energies, 2 runs (6 atoms, 196 k-points): 12 s (bands at 18 k-points) and 16 s (bands at 84 k-points) on 4 vCPUs (Intel Xeon).", "HSE06 single point with band energies (6 atoms, 108 k-points, bands at 1 k-point): 15 s on 16 vCPUs (Intel Xeon).", "r²SCAN+SOC single point with band energies (6 atoms, 108 k-points, with a search for the band edges over many further k-points): 12 s on 16 vCPUs (Intel Xeon).", "r²SCAN+SOC ground state and band symmetries (6 atoms, 144 k-points): 24 s on 16 vCPUs (Intel Xeon).", "r²SCAN+SOC single point with independent-particle optics (6 atoms, 196 k-points, 24,500-point k-mesh for the optics, 146 bands): 12 min on 16 vCPUs (Intel Xeon).", "r²SCAN single point with independent-particle optics (6 atoms, 196 k-points, 24,500-point k-mesh for the optics, 73 bands): 83 s on 16 vCPUs (Intel Xeon).", "r²SCAN single point with independent-particle optics (6 atoms, 196 k-points, 73 bands, k·p interpolation between the k-points): 60 s on 4 vCPUs (Intel Xeon).", "Together these used 4.0 vCPU-hours."]}}